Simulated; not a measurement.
{"formula": "SrCa4Co2N4", "space_group": "P4/ncc", "property": "band gap", "method": {"name": "HSE06, without phonons or spin–orbit coupling", "program": "dft", "known_error": "In our tests on 44 magnetic insulators of 3d metals, HSE06 missed the measured gap, mostly an edge of absorption, by 0.7 eV on average, and was usually too wide."}, "notes": ["HSE06's band edges were sought on its k-mesh, at points where the ground state's bands lie at or near their edges, and where its own levels pointed to a narrower gap. So a place that symmetry doesn't fix is usually taken from those bands, and is only rough.", "HSE06 can open a false gap in a magnetic chalcogenide, pnictide or intermetallic compound of V, Cr, Fe, Co or Ni that is really a metal, or make a real gap far too wide: in one of our tests three times the measured one.", "Coordinates of k are in the reciprocal axes of the conventional cell.", "The remaining notes are on the crystal's structure and ground state.", "r²SCAN can choose the wrong magnetic order, or give one to a crystal that really has none."], "values": {"band_gap_eV": 1.71, "gap_type": "indirect, but nearly direct", "valence_top_at": "near k = (0.27, 0.27, 0.5)", "conduction_bottom_at": "near k = (0, 0, 0.39)", "least_direct_gap_eV": 1.73, "least_direct_gap_at": "near k = (0, 0, 0.39)"}, "structure": {"origin_choice": 2, "cell": {"a": 8.17, "c": 12.077}, "sites": [["Sr", "4c", 0.25, 0.25, 0.1539], ["Ca", "16g", 0.0804, 0.6314, 0.0946], ["Co", "8f", 0.0919, 0.9081, 0.25], ["N", "16g", 0.0582, 0.6334, 0.8938]], "relaxed_in": "r²SCAN", "starting_structure": "a guess, made by putting other elements into another crystal's structure, and relaxing or resizing it with learned potentials"}, "ground_state": {"method": "r²SCAN", "program": "dft", "energy_above_hull_meV_per_atom": 0, "band_gap_eV": 0.74, "magnetic_order": "antiferromagnetic"}, "notes_on_the_results": {"notes": ["At their nearest, the two edges' k-points lie 0.30 Å⁻¹ apart."]}, "run_times": {"this_property": ["HSE06 single point with band energies (44 atoms, 8 k-points, bands at 5 k-points, spin-polarised): 3.4 min on 32 vCPUs (Intel Xeon)."]}}